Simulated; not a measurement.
{"formula": "Y2Mg3Ag2", "space_group": "C2/m", "property": "orbital make-up of the electronic states", "method": {"name": "r²SCAN, with Löwdin's projections of the states", "program": "our DFT code", "known_error": "In our tests on 61 crystals, our DFT code and VASP agreed within 0.05 eV on a centre and 1 point on a share nine times in ten, but another choice of orbitals often changes a share by 10 to 60% of itself, and typically moves a centre by 0.1 eV, or by 0.3 for an early metal's d and 0.7 for a metal's p."}, "notes": ["Our DFT code projects the states on free atoms' orbitals, made orthogonal by Löwdin's method, and our own script averages over energy, so counts and shares are approximate.", "A shell's centre is the mean energy of the middle 80% of its filled states, over all its element's atoms, and its marks are the means around their 10% and 90% points. Its count includes its share of the bonds, so a formally empty shell has one too.", "Energies are from the Fermi level, and states are counted down to −12 eV, or −17 for Y 4d. A shell may have gaps between its marks, so its centre is a mean and needn't be a level. Weight in a distant band can pull a mark far out, and the centre too.", "Densities of states are of both spins, and are converged to about 5%, except beside narrow peaks and in dips. Those at the Fermi level are averaged over about 0.1 eV, so beside a steep edge they take in its tail.", "The d shell of Y is wide enough to take in part of the neighbours' states, so its weight in the filled states and at the Fermi level can be too high."], "caution": "Some of these results are doubtful; see the notes after them.", "values": {"filled_shells": {"Y 4d": {"electrons_per_atom": 2.3, "centre_eV": -1.59, "lower_mark_eV": -4.9, "upper_mark_eV": -0.2}, "Ag 4d": {"electrons_per_atom": 9.8, "centre_eV": -5.51, "lower_mark_eV": -6.0, "upper_mark_eV": -5.0}}, "states_at_the_fermi_level_per_eV_per_atom": 0.69, "mean_states_per_eV_per_atom_in_ranges_from_the_fermi_level": {"−1.5 to 0 eV": 0.53, "−0.3 to 0 eV": 0.66, "0 to 0.3 eV": 0.69, "0 to 1.5 eV": 0.71}, "shares_at_the_fermi_level_percent": {"Y 4d": 55, "Ag 4d": 2, "the rest": 43}, "states_at_the_fermi_level_per_eV_per_atom_of_its_element": {"Y 4d": 1.32, "Ag 4d": 0.048}}, "structure": {"cell": {"a": 10.685, "b": 4.167, "c": 7.563, "beta": 97.06}, "sites": [["Y", "4i", 0.3731, 0, 0.6482], ["Mg", "2a", 0, 0, 0], ["Mg", "4i", 0.3126, 0, 0.1313], ["Ag", "4i", 0.0886, 0, 0.6528]], "relaxed_in": "r²SCAN", "starting_structure": "a calculated one from the Alexandria database"}, "ground_state": {"method": "r²SCAN", "program": "our DFT code", "energy_above_hull_meV_per_atom": 55, "magnetic_order": "none"}, "notes_on_the_results": {"notes": ["Within 1.5 eV of the Fermi level the density of states, per eV and atom and averaged over about 0.1 eV, is highest (1.10) at +0.70 eV. It stays above half of that from −0.38 to +1.08 eV. Within 1.5 eV of the Fermi level it is lowest (0.38) at −1.35 eV.", "The rest of the states lies in shells that aren't named, such as most elements' outer s, or in no orbital, as between the atoms. At the Fermi level it is so large that the named shells are a poor description. Most metals' empty p shells aren't projected on, so their neighbours' counts and shares take in part of that weight.", "The remaining notes are on the crystal's structure and ground state.", "Another structure of this formula, one from Alexandria in space group C2/m too but with its atoms arranged differently, lies 44 meV per atom below the crystal."]}, "run_times": {"this_property": ["Our DFT code, r²SCAN single point with density of states (7 atoms, 405 k-points, 2,601-point k-mesh for the density of states): 37 s on 16 vCPUs (Intel Xeon)."]}}